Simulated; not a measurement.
{"formula": "CeRuPO", "space_group": "P4/nmm", "property": "magnetic moments under pressure", "method": {"name": "r²SCAN, from cells of slightly less and more volume with the shape and atoms relaxed, at 0 K", "program": "dft", "known_error": "In our tests of r²SCAN on three strongly magnetic metals, the net moment's fall with pressure was within 12% of the measured one in two of them, but three times too small in YFe₂, and in 29 crystals whose d ln m/d ln V was 1 or more, another meta-GGA found no magnetic order in half, and typically differed by a factor of two in the rest."}, "notes": ["The remaining notes are on the crystal's structure and ground state.", "r²SCAN leaves the 4f electron of trivalent Ce at the Fermi level, which can make an insulator a metal. A partly filled 4f shell has several states in r²SCAN, and a calculation can end in one that is up to 0.1 eV per atom above the lowest.", "r²SCAN can give a metal moments that are too large, or that the real one lacks, and can choose the wrong order."], "values": {"log_moment_slope_with_log_volume": 2.27, "hydrostatic_bulk_modulus_GPa": 85.6}, "structure": {"origin_choice": 2, "cell": {"a": 4.004, "c": 8.097}, "sites": [["Ce", "2c", 0.25, 0.25, 0.3502], ["Ru", "2a", 0.75, 0.25, 0], ["P", "2c", 0.25, 0.25, 0.8565], ["O", "2b", 0.75, 0.25, 0.5]], "relaxed_in": "r²SCAN", "starting_structure": "a calculated one from the Materials Project"}, "ground_state": {"method": "r²SCAN", "program": "dft", "energy_above_hull_meV_per_atom": 0, "magnetic_order": "ferromagnetic"}, "notes_on_the_results": {"notes": ["With 0.5% less and more volume (steps of 0.005 in ln V), and the shape and atoms relaxed, in the same magnetic order, the pressure changes by +0.404 and −0.452 GPa, which is a bulk modulus of 85.6 GPa. Each 1% of volume changes a by 0.17% and c by 0.66%.", "The integral of the spin density's size, which is 0.21 μB per atom, changes by −1.21% when squeezed and by +1.06% when stretched, so d ln m/d ln V is 2.27. The net moment changes by −0.0172 and +0.0129 μB per formula unit.", "The usual steps of 2%, with a looser tolerance on the forces, were set aside, since their pressures changed unevenly. That may be the crystal's own response, in which case these results hold only for small changes of volume, or it may be numerical, as where a run ends in a higher electronic state. Even at the small step the two sides' moduli differ by about a tenth or more, so their mean is rough.", "Its elastic constants, which are themselves uncertain, give a hydrostatic bulk modulus that differs by over 5%, so the modulus and any slopes are rough.", "The three cells that give the values were all relaxed in the DFT code. The run times, inputs and messages also cover those of the larger steps."]}, "run_times": {"this_property": ["r²SCAN relaxation in a fixed cell, 7 runs (8 atoms, 648 k-points, spin-polarised): from 38 s (3 steps) to 77 s (4 steps) on 16 vCPUs (AMD EPYC), summing to 7.1 min.", "r²SCAN relaxation in a fixed cell, 3 runs (8 atoms, 648 k-points, spin-polarised): from 2.5 min (2 steps) to 4.7 min (3 steps) on 4 vCPUs (Intel Xeon), summing to 11 min.", "Together these used 2.6 vCPU-hours."]}}